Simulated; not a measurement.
{"property": "capture of carriers at a defect's level", "host": "α-quartz SiO₂", "formula": "SiO2", "space_group": "P3_221", "defect": "Zr on a site of Si next to a vacancy of O", "symbol": "Zr_Si–v_O", "level": "(+1/0)", "series": ["Capture at the levels of Zr_Si–v_O in α-quartz SiO₂", "Capture at the (+1/0) level of Zr_Si in α-quartz SiO₂, alone and with a neighbouring defect", "Capture at the (+1/0) level of v_O in α-quartz SiO₂, alone and with a neighbouring defect"], "method": "Every value is calculated by DFT, and not measured, in our plane-wave PAW DFT code. Each is under its method's name: the screened hybrid HSE06; DD-r²SCAN, which is r²SCAN with a share of 1/ε∞ = 0.417 of unscreened exact exchange; the middle-range hybrid HISS; or plain r²SCAN, whose gap is too narrow. The cell has 144 sites, on r²SCAN's lattice, with one mean-value k-point and smooth cutoffs centred on 510 eV (HSE06 and HISS) and 540 eV (DD-r²SCAN and r²SCAN). Each charge's start came from a search of many sites, shapes and spins in r²SCAN and HSE06, on an earlier build. HSE06 relaxed those starts. To find two states that a downhill path joins, one charge's structure is then given the other charge and relaxed. Each method relaxed both states at those spins, and followed each along the line through the minima, with closed shells kept unpolarised. Lower electronic states were searched for at both minima's structures, and not at the other points. The points take a looser SCF tolerance than the default, which moved a test's energy by under 0.2 meV. Where the carrier leaves its orbital on the defect, the difference of the two curves is extended as a straight line. Levels have Kumagai and Oba's correction (Phys. Rev. B 89, 195205), and count from that method's own band edges. The ions beyond the cell are added, as a second vibration that a point charge displaces, to the relaxation energies, Huang–Rhys factors, light, barriers and cross-sections. Cross-sections follow Alkauskas, Yan and Van de Walle (Phys. Rev. B 90, 075202), on each method's anharmonic curves. All take HSE06's electron–phonon coupling with the bands within 26 meV of the edge, uncorrected for the cell's charge, and a point charge's Sommerfeld factor at HSE06's harmonic mean mass. That analysis is by our own code. There is no spin–orbit coupling, dispersion term, vibrational entropy or narrowing of the gap by vibrations.", "lab_check": {"result": "This kind missed most of the marks that were set before it was compared with measurements. Only its levels passed. The figures are HSE06's, mostly for Si, Ge and GaN, and no gate oxide or silicon nitride was checked.", "levels": "Passed in HSE06 and DD-r²SCAN, and missed in the other two. 55 of 57 were found, and missed by 0.13 eV on average (10% of the gap), and by up to 0.67. DD-r²SCAN's missed by 0.13, HISS's by 0.18 and r²SCAN's by 0.28. Differences within a host missed by 0.14 eV, which is 90% of their mean size, though those over 0.2 eV had the right sign in 93% of pairs. The only three in oxides (Ga₂O₃ and ZnO) were all about 0.4 eV too shallow (34 to 71% of their depth). HSE06's gaps of GaN and AlN are 8% too narrow, and the other hybrids' 5 to 16% too wide. Oxides' gaps may be further off.", "relaxation_energies": "Missed. 20 were too large by 0.17 eV on average (53% of the measured mean), as an offset and not a factor, and the other hybrids' were larger still. In GaN about 0.07 eV of that comes from how the measured ones are defined. Changes within a host were good to 28%, and those over 0.1 eV had the right sign in 96% of pairs. Ten phonon energies were 37% too low, largely as they leave out the ions beyond the cell.", "light": "Missed. All 16 energies were too low, by 0.45 eV on average (17%; DD-r²SCAN's missed by 12% and HISS's by 11%) and by up to 1.3 in ZnO, though changes over 0.2 eV within a host all had the right sign. Ten widths in GaN were within 11% on average, but their order was unreliable.", "cross_sections": "Missed badly. 30 of 44 got a value. The 16 that release under three times their relaxation energy were off by a median factor of 10, and by up to 10⁵. The other 14 were off by a median factor of about 6,000, and by up to 10¹⁰ or more, nearly all too low, as were all 7 at attractive centres.", "barriers": "Missed. The cross-sections' own had a value for only 11, which missed by 0.02 eV on average, or as much as their size. Of the 16 classical barriers on the curves, 8 were under 0.1 eV, and the rest were 0.12 to 2.3 eV. So a high barrier or a small cross-section here doesn't show that the real capture is slow."}, "known_error": "A random sample, of 69 levels of 25 defects, was repeated in HSE06 in a cell about twice as large, at one k-point. In gaps over 2 eV the levels moved by 0.3% of the gap on average, the relaxation energies by 1.5% of their mean and the barriers by 5% of theirs. In narrower gaps those were 1.3%, 7% and 27%, the last mostly in a few cases. Cross-sections typically moved under twofold, but at worst by over 10⁵ (in Ge). By the later, fuller set of those repeats, about one in nine distances between the minima, and one in seven Huang–Rhys factors, moved by 10% or more. Searching 26 crossings in all coordinates changed their barriers by about 20% of their mean, and lowered 5 by over 0.1 eV. In a small cell, VASP's HSE06 repeated 172 sums of the two relaxation energies to 0.3% of their mean in the wider gaps, and to 0.5% in the narrower. In one more it ended in another electronic state, and was 55% higher. A barrier that rests on an extended curve is rough. Searching 61 defects again, with three times the random moves, found a lower state at 7 of their 183 stable charges (4%).", "definitions": "Q is the mass-weighted distance along the straight line from the higher charge's minimum (x = 0) to the lower's (x = 1). A charge's relaxation energy is its energy at the other's structure above its own minimum. Its phonon energy is from the cell's curvature along Q about that minimum, and its Huang–Rhys factor counts the phonons in its relaxation. A barrier on the curves is the least classical energy at which the two states meet, with the carrier at its band's edge. Tunnelling or a crossing off the line can make a real activation energy far lower, and a repulsive centre's field adds to it. Marcus's is (released − λ)²/4λ, for the mean relaxation energy λ, where the two are within twofold. A capture is inverted if it releases more than the final charge's relaxation energy. Light's energies are vertical ones, between the level and that band's edge. They're given where they lie in the gap and both charges keep the carrier on the defect, and don't show that it glows. A width is at half height, for a Gaussian. It takes one vibration along the line for all those in the cell, and so is narrower than they would give wherever soft and stiff ones both take part. A cross-section is for direct capture by many phonons alone, into one final structure, and is the coefficient over √(3kT/m), with the density-of-states mass. It leaves out capture through excited or hydrogen-like states, other vibrations, Auger capture and light, so a real one can be far larger. The carrier is taken to be in its band, though many oxides trap holes by themselves. A host's atom between the sites, with an empty site beside it, has sometimes just swung aside by about 1 Å, with its bonds whole. A small v is a vacancy.", "notes_with_values_in_HSE06_unless_they_name_another_method": ["Some of these results are doubtful; see the notes after them."], "band_gap_eV": {"HSE06": 7.82, "DD-r²SCAN": 10.58, "HISS": 8.97, "r²SCAN": 6.61}, "level_above_valence_band_eV": {"HSE06": 2.7, "DD-r²SCAN": 4.45, "HISS": 3.39, "r²SCAN": 1.97}, "distance_between_the_minima_u½Å": {"HSE06": 2.41, "DD-r²SCAN": 2.5, "HISS": 2.48, "r²SCAN": 2.35}, "longest_move_of_an_atom_Å": {"HSE06": 0.3, "DD-r²SCAN": 0.3, "HISS": 0.3, "r²SCAN": 0.3}, "part_of_each_relaxation_energy_from_ions_beyond_the_cell_eV": 0.33, "states": [{"charge": 1, "net_spin_μB": 1, "structure_in_HSE06": "A 2-fold site of O is empty, 1.31 Å from the Zr.", "relaxation_energy_eV": {"HSE06": 1.42, "DD-r²SCAN": 1.53, "HISS": 1.52, "r²SCAN": 1.35}, "phonon_energy_meV": {"HSE06": 37, "DD-r²SCAN": 37, "HISS": 37, "r²SCAN": 37}, "Huang_Rhys_factor": {"HSE06": 32.0, "DD-r²SCAN": 35.0, "HISS": 34.0, "r²SCAN": 30.0}}, {"charge": 0, "net_spin_μB": 0, "structure_in_HSE06": "One Zr lies on a 4-fold site of Si, with 3 O at 1.91 to 1.92 Å. A 2-fold site of O is empty, 1.35 Å from the Zr.", "relaxation_energy_eV": {"HSE06": 1.57, "DD-r²SCAN": 1.66, "HISS": 1.66, "r²SCAN": 1.51}, "phonon_energy_meV": {"HSE06": 46, "DD-r²SCAN": 46, "HISS": 46, "r²SCAN": 46}, "Huang_Rhys_factor": {"HSE06": 30.0, "DD-r²SCAN": 32.0, "HISS": 31.0, "r²SCAN": 28.0}}], "electron_capture": {"reaction": "Zr_Si–v_O(+1) + e⁻ → Zr_Si–v_O(0)", "centre": "attractive", "energy_released_eV": {"HSE06": 5.12, "DD-r²SCAN": 6.13, "HISS": 5.58, "r²SCAN": 4.64}, "barrier_rests_on_an_extended_curve_in": "HSE06, DD-r²SCAN, HISS and r²SCAN", "barrier_on_the_curves_eV": {"DD-r²SCAN": "over 2.5", "HISS": "over 2.5"}, "Marcus's_barrier_eV": {"HSE06": 2.2, "DD-r²SCAN": "over 2.5", "HISS": "over 2.5", "r²SCAN": 1.8}, "emitted_light_eV": {"HSE06": 3.55, "DD-r²SCAN": 4.48, "HISS": 3.92, "r²SCAN": 3.13}, "its_width_at_0_K_eV": {"HSE06": 0.71, "DD-r²SCAN": 0.71, "HISS": 0.72, "r²SCAN": 0.7}, "absorbed_light_that_frees_the_carrier_eV": {"HSE06": 6.54, "DD-r²SCAN": 7.66, "HISS": 7.1, "r²SCAN": 5.99}, "doubts_on_the_cross_section": "In HSE06 the capture releases over three times its relaxation energy, where one vibration gives far too little, and other routes usually take over. An attractive centre often captures much faster through its hydrogen-like states.", "direct_multiphonon_cross_section_at_300_K_cm²": {"HSE06": "under 1e-24", "DD-r²SCAN": "under 1e-24", "HISS": "under 1e-24", "r²SCAN": "under 1e-24"}, "in_HSE06": {"coupling_eV_per_u½Å": 0.078, "coupling_taken_at": "Zr_Si–v_O(0)", "Sommerfeld_factor_at_300_K": 25.0}}, "hole_capture": {"reaction": "Zr_Si–v_O(0) + h⁺ → Zr_Si–v_O(+1)", "centre": "neutral", "energy_released_eV": {"HSE06": 2.7, "DD-r²SCAN": 4.45, "HISS": 3.39, "r²SCAN": 1.97}, "barrier_on_the_curves_eV": {"r²SCAN": 0.09}, "Marcus's_barrier_eV": {"HSE06": 0.24, "DD-r²SCAN": 1.28, "HISS": 0.51, "r²SCAN": 0.05}, "emitted_light_eV": {"HSE06": 1.28, "DD-r²SCAN": 2.92, "HISS": 1.87, "r²SCAN": 0.62}, "its_width_at_0_K_eV": {"HSE06": 0.67, "DD-r²SCAN": 0.7, "HISS": 0.7}, "absorbed_light_that_frees_the_carrier_eV": {"HSE06": 4.27, "DD-r²SCAN": 6.1, "HISS": 5.05, "r²SCAN": 3.48}, "direct_multiphonon_cross_section_at_300_K_cm²": {"HSE06": 7.8e-19, "DD-r²SCAN": "under 1e-24", "HISS": 3.1e-21, "r²SCAN": 8.8e-17}, "in_HSE06": {"coupling_eV_per_u½Å": 0.0048, "coupling_taken_at": "Zr_Si–v_O(+1)", "Sommerfeld_factor_at_300_K": 1.0, "coefficient_at_300_K_cm³_per_s": 4.5e-12, "cross_section_cm²": {"150 K": 5.9e-19, "450 K": 1.4e-18}, "its_activation_energy_near_300_K_eV": 0.03}}, "agreement_between_methods": {"the_level_lies": {"in the gap's lower half": "HSE06, DD-r²SCAN, HISS and r²SCAN"}, "the_lower_barrier_on_the_curves_is": {"the hole's": "HSE06, DD-r²SCAN, HISS and r²SCAN"}, "the_electron's_capture_is": {"inverted": "HSE06, DD-r²SCAN, HISS and r²SCAN"}, "the_hole's_capture_is": {"inverted": "HSE06, DD-r²SCAN, HISS and r²SCAN"}, "range_of_λ_among_the_hybrids_as_percent_of_its_mean": 6}, "atoms_in_HSE06": {"orbital_that_takes_the_carrier": "By Löwdin's projections at x = 0.5 and one k-point, which can make like atoms differ, it has 38% on Si1 (mostly p), 33% on Zr1 (mostly d), 8% on O4 (mostly p), 7% on O5 (mostly p) and 6% on O6 (mostly p), and 0% on the half of the atoms that is furthest from the defect.", "bonds_and_near_distances_that_change_most_Å_from_+1_to_0": ["Si1–Zr1 3.033 → 2.767", "Si1–O5 1.581 → 1.641", "Si1–O4 1.591 → 1.651", "Si1–O6 1.586 → 1.644", "Si3–O4 1.651 → 1.607", "Si4–O6 1.639 → 1.602", "Si2–O5 1.641 → 1.605"], "shortest_distances_between_a_vacancy's_neighbours_Å": ["Si–Zr 3.03 → 2.77 (3.06 in the perfect crystal)"], "columns": "atom | place at x = 0, in Å from the defect's middle | move to x = 1, in Å | moments at x = 0 and 1, in μB | Bader charges likewise", "nearest_atoms": ["Zr1 | -0.60 -0.02 -0.26 | -0.04 -0.04 -0.01 | 0.33 0.00 | 2.54 2.50", "O1 | -1.35 1.49 -1.10 | 0.06 0.07 0.03 | 0.01 0.00 | -1.45 -1.49", "O2 | -1.88 -0.64 0.99 | -0.04 -0.05 0.01 | 0.00 0.00 | -1.44 -1.47", "O3 | -0.62 -1.35 -1.60 | -0.03 -0.02 -0.06 | 0.00 0.00 | -1.45 -1.48", "O4 | 1.01 -1.85 2.00 | 0.10 0.00 0.05 | 0.08 0.00 | -1.66 -1.68", "O5 | 3.09 -0.76 0.73 | -0.02 0.07 0.06 | 0.07 0.00 | -1.67 -1.68", "Si2 | 4.13 -0.21 -0.41 | -0.05 0.00 0.04 | 0.01 0.00 | 3.35 3.35", "Si3 | 0.08 -2.49 3.21 | 0.08 0.03 -0.02 | 0.01 0.00 | 3.35 3.35", "Si4 | 2.69 1.81 3.30 | -0.04 -0.05 -0.04 | 0.01 0.00 | 3.35 3.35"]}, "curves_in_HSE06": {"columns": "x | Q in u½Å | the cell's energy in eV above its own minimum, of Zr_Si–v_O(+1) | of Zr_Si–v_O(0). Brackets mark a point that the curve leaves out, as one charge's electrons are changing their state there or before it, and a dash one that wasn't obtained.", "points": ["-1.78 | -4.29 | 2.565 | (6.353)", "-1.28 | -3.09 | 1.389 | (4.928)", "-0.82 | -1.97 | 0.584 | 3.468", "-0.37 | -0.90 | 0.128 | 2.171", "0.00 | 0.00 | 0.000 | 1.240", "0.25 | 0.60 | 0.062 | 0.732", "0.50 | 1.20 | 0.255 | 0.341", "0.75 | 1.80 | 0.593 | 0.089", "1.00 | 2.41 | 1.085 | 0.000", "1.32 | 3.17 | 1.939 | 0.154", "1.62 | 3.90 | 2.985 | 0.610", "1.93 | 4.65 | (4.193) | 1.405", "2.26 | 5.43 | – | 2.600"]}, "host_crystal": {"primitive_cell_Å": ["4.9192 0.0000 0.0000", "-2.4596 4.2602 0.0000", "0.0000 0.0000 5.4160"], "supercell_matrix": [[-2, 1, 0], [-2, -3, 0], [2, 1, 2]], "nearest_image_Å": 13, "means_over_directions_in_r²SCAN": {"optical_permittivity": 2.4, "static_permittivity": 4.5, "mean_longitudinal_optical_phonon_meV": 124}, "masses_of_one_band_and_valley_in_HSE06": {"electron": {"density_of_states": 0.49, "harmonic_mean": 0.49}, "hole": {"density_of_states": 4.2, "harmonic_mean": 3.0}}}, "notes_on_the_results": {"notes_with_values_in_HSE06_unless_they_name_another_method": ["Zr_Si–v_O(+1) is never the lowest charge (a negative U), by at least 0.61 eV: +2 and 0 are equal at 3.32 eV from the valence band's edge.", "A level that involves a strongly relaxed state can depend on the cell. "]}, "run_times": ["HSE06 relaxation and search for lower electronic states in our DFT code, 2 runs (143 atoms): 134 to 503 s each on 32 vCPUs (AMD EPYC).", "HSE06 relaxation and search for lower electronic states in our DFT code (143 atoms): 20 s on one H100.", "HSE06 in our DFT code: both charges' relaxations, the points of both curves, and the searches for lower electronic states (143 atoms): 112 s on one H100.", "HSE06 relaxation of the perfect supercell, and band edges in the primitive cell, in our DFT code (144 atoms): 15 s on one H200.", "HSE06 electron–phonon couplings with the band edges in our DFT code (143 atoms): 107 s on one H100.", "DD-r²SCAN in our DFT code: both charges' relaxations, the points of both curves, and the searches for lower electronic states (143 atoms): 173 s on one H100.", "DD-r²SCAN relaxation of the perfect supercell, and band edges in the primitive cell, in our DFT code (144 atoms): 14 s on one H200.", "HISS in our DFT code: both charges' relaxations, the points of both curves, and the searches for lower electronic states (143 atoms): 164 s on one H100.", "HISS relaxation of the perfect supercell, and band edges in the primitive cell, in our DFT code (144 atoms): 24 s on one H200.", "r²SCAN in our DFT code: both charges' relaxations, the points of both curves, and the searches for lower electronic states (143 atoms): 599 s on 32 vCPUs (AMD EPYC 9755).", "r²SCAN relaxation of the perfect supercell, and band edges in the primitive cell, in our DFT code (144 atoms): 10 s on 32 vCPUs (AMD EPYC)."]}